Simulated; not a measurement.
{"formula": "Al4C3", "space_group": "R-3m", "property": "point defect", "of": {"defect": "Ga on Al's site", "site": ["Al", "6c", 0, 0, 0.2935]}, "method": {"name": "HSE06 supercell at one k-point, with the atoms held where r²SCAN left them after a search in PBEsol, and corrected for its size", "program": "VASP 6.6.1, with our DFT code for the band gap and the permittivities, and pydefect 0.10.1 for the correction", "known_error": "This sort of defect wasn't checked systematically, but donors' levels deeper than 0.1 eV were 0.3 eV from measured ones on average, and anion vacancies' 0.5 eV."}, "notes": ["An electron that might trap itself beside it wasn't sought. Only the nearest neighbours are listed, so longer bonds may be left out.", "The remaining notes are on the crystal's structure and ground state.", "The gap in r²SCAN is typically 20 to 30% too narrow, by our tests."], "caution": "Some of these results are doubtful; see the notes after them.", "structure": {"cell": {"a": 3.337, "c": 24.948}, "sites": [["Al", "6c", 0, 0, 0.1301], ["Al", "6c", 0, 0, 0.2935], ["C", "3a", 0, 0, 0], ["C", "6c", 0, 0, 0.2168]], "relaxed_in": "r²SCAN", "starting_structure": "a measured one from the Crystallography Open Database"}, "values": {"host_band_gap_eV": 2.16, "stable_charges": [0], "transition_levels": []}, "ground_state": {"method": "r²SCAN", "program": "our DFT code", "energy_above_hull_meV_per_atom": 0, "magnetic_order": "none"}, "notes_on_the_results": {"notes": ["Charges from +2 to −2 were calculated, in a supercell of 63 atoms whose images lie 9.8 Å apart. There, at one k-point, VASP relaxed 14 defect structures with PBEsol, and then, with r²SCAN, the best at each charge that the defect held. A relaxation stops, often at its first step in the second functional, once it is predicted to gain under 4 meV more in the first or 8 meV in the second, and that gain is counted. One that runs out of steps may have up to 50 meV left. The size correction (after Kumagai and Oba) uses a static permittivity of 15.3 to 17.1 by axis. Of two sites it is on the one that is lowest at a charge of 0, by 0.10 eV in PBEsol. Its other charges were started only there, and on another site its levels may differ.", "VASP then ran HSE06 on two of the defect's structures and on the perfect cell, with the atoms held. Those are the states that were stable in r²SCAN or might become so, and the hybrid hasn't tested any other charge. The valence-band top is the perfect cell's highest level, moved by r²SCAN's step from its k-point to the true top, and the gap of 2.2 eV is HSE06's by our DFT code.", "The defect is neutral at every Fermi level, with no level found in the gap. No positive state was found to be stable in the gap. No negative state was found to be stable in the gap (though the crossing (0/−1) lies only 0.45 eV inside the conduction band).", "Counting from the valence-band top, the study from r²SCAN's energies, in the same gap, has no level in the gap.", "At a charge of 0, it has 4 C at 1.94 to 2.22 Å, where Al had 4 C at 1.91 to 2.17 Å."]}, "run_times": {"this_property": ["Our DFT code, r²SCAN single point (7 atoms, 121 k-points): 3 s on 4 vCPUs (AMD EPYC).", "Our DFT code, HSE06 single point with band energies (7 atoms, 121 k-points, bands at 3 k-points): 17 s on 16 vCPUs (AMD EPYC).", "Our DFT code, r²SCAN single point with band energies (7 atoms, 432 k-points, bands at 4 k-points): 2 s on 4 vCPUs (AMD EPYC).", "Our DFT code, r²SCAN DFPT Γ-point phonons, permittivity and Born charges with their ground state (7 atoms, 256 k-points, 256-point k-mesh for the field's response in a reduced basis): 94 s on 16 vCPUs (Intel Xeon).", "pydefect, finite-size charge corrections, 16 runs: 2 to 3 s each on 4 vCPUs, summing to 36 s.", "Its runs, timed or not, include those on the perfect crystal, and the semilocal search for the defect's structures."]}}